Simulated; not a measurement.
{"material": "AuSn₂ with Ag on 1 of 8 Au sites and Al on 3 of 16 Sn sites", "family": "alloyed compounds of solder joints and wire bonds", "design": {"compound": "AuSn2", "pad_additive": "Ag", "pad_percent": 10, "solder_additive": "Al", "solder_percent": 20}, "formula": "Au7AgSn13Al3", "started_from": "a measured structure of the plain compound (Zeitschrift für Naturforschung B 61, 108, 2006; Crystallography Open Database 7209398)", "space_group_of_that_start": "Pbca", "method": "r²SCAN, at 0 K, with the cell and atoms relaxed and without spin–orbit coupling", "check_against_measurements": {"summary": "For plain compounds the change of volume passed its check against diffraction, where differences between two missed by 1.6 percentage points (root mean square, 106 crystals), or 2.1 for those of Fe and Co (19). So did an additive's effect on it in alloys without Fe or Co, missing by 0.8 in 10 series. The heat was compared with calorimetry on 52 crystals, and on 11 additions, whose effects it missed by 3.7 kJ for each mole of atoms, against a bar of 2.5, and the energy above rivals is unchecked.", "properties": {"change of volume": {"bar": "missed, with an error in an additive's effect of 1.01 percentage points in alloys with Fe or Co, the only ones that missed, against a bar of 1 and 1.7 for predicting no change", "least_change_taken_as_resolved": "2.2 percentage points"}, "heat of reaction": {"bar": "missed, with an error in a change of 11 kJ for each mole of atoms, against a bar of 8 and 27 for predicting no change", "least_change_taken_as_resolved": "11.1 kJ/mol of atoms"}}}, "warnings": "The compound is in the lowest of the ordered structures that were tried, which isn't always the one that is known, and it may form only when hot or under pressure. Most measured compounds of Cu, Ni, Fe and Co give out more heat than is calculated, so a positive heat needn't mean that one doesn't form. The rivals are the elements and a list of binary compounds, calculated in the same way, with no solid solutions or ternary compounds. Phonons aren't tested.", "volume_change_on_forming_from_the_solid_elements_percent": 3.69, "heat_of_formation_kJ_per_mole_of_atoms": -12.91, "energy_above_its_rivals_kJ_per_mole_of_atoms": 7.28, "rivals_lowest_mixture_by_shares_of_the_atoms": {"Sn": 0.069, "Ag3Sn": 0.056, "AuAl2": 0.188, "AuSn2": 0.688}, "largest_move_of_an_atom_on_relaxing_angstrom": 0.26, "largest_strain_of_the_cells_shape_percent": 2.2, "passes_the_test_of_stability": false, "test_of_stability": "On relaxing, no atom moves by over 0.6 Å and the cell's shape strains by at most 12%. The crystal also lies at most 5 kJ for each mole of atoms above its rivals, or, if the compound without additives already lies above its own rivals, at most 5 kJ more than that.", "volume_cubic_angstrom_per_atom": 23.594, "density_g_per_cm3": 9.122, "structure_before_relaxing": {"cell_angstrom": [[6.8864, 0.0, 0.0], [0.0, 6.9992, 0.0], [0.0, 0.0, 11.7533]], "symbols": ["Ag", "Au", "Au", "Au", "Au", "Au", "Au", "Au", "Sn", "Sn", "Sn", "Sn", "Sn", "Sn", "Sn", "Sn", "Sn", "Al", "Sn", "Sn", "Al", "Al", "Sn", "Sn"], "fractional_positions": [[0.0118, 0.1081, 0.1165], [0.9882, 0.8919, 0.8835], [0.4882, 0.8919, 0.6165], [0.5118, 0.1081, 0.3835], [0.5118, 0.3919, 0.8835], [0.4882, 0.6081, 0.1165], [0.9882, 0.6081, 0.3835], [0.0118, 0.3919, 0.6165], [0.1291, 0.0278, 0.6723], [0.8709, 0.9722, 0.3277], [0.3709, 0.9722, 0.1723], [0.6291, 0.0278, 0.8277], [0.6291, 0.4722, 0.3277], [0.3709, 0.5278, 0.6723], [0.8709, 0.5278, 0.8277], [0.1291, 0.4722, 0.1723], [0.1474, 0.2488, 0.4106], [0.8526, 0.7512, 0.5894], [0.3526, 0.7512, 0.9106], [0.6474, 0.2488, 0.0894], [0.6474, 0.2512, 0.5894], [0.3526, 0.7488, 0.4106], [0.8526, 0.7488, 0.0894], [0.1474, 0.2512, 0.9106]]}, "structure_after_relaxing": {"cell_angstrom": [[6.7418, -0.0287, -0.0218], [-0.0297, 7.0544, -0.0322], [-0.0374, -0.0542, 11.907]], "symbols": ["Ag", "Au", "Au", "Au", "Au", "Au", "Au", "Au", "Sn", "Sn", "Sn", "Sn", "Sn", "Sn", "Sn", "Sn", "Sn", "Al", "Sn", "Sn", "Al", "Al", "Sn", "Sn"], "fractional_positions": [[0.01665, 0.10918, 0.11282], [0.98976, 0.89928, 0.88616], [0.49914, 0.89162, 0.60744], [0.51719, 0.09831, 0.39516], [0.51321, 0.39965, 0.8786], [0.48705, 0.60487, 0.12201], [0.99833, 0.61772, 0.39647], [-0.00328, 0.39442, 0.61233], [0.10032, 0.01427, 0.6649], [0.87888, 0.96399, 0.32617], [0.38067, 0.96502, 0.18553], [0.62585, 0.03627, 0.81713], [0.60751, 0.4776, 0.34155], [0.40051, 0.51727, 0.6594], [0.87447, 0.54255, 0.81609], [0.12123, 0.47127, 0.18156], [0.14863, 0.25435, 0.41365], [0.8403, 0.7314, 0.58101], [0.36332, 0.75707, 0.91749], [0.63703, 0.25171, 0.08416], [0.65708, 0.22994, 0.58357], [0.35059, 0.76093, 0.42147], [0.85645, 0.74971, 0.08887], [0.13912, 0.2616, 0.90646]]}, "additives_sites": "One ordered arrangement, the lowest that the learned potential PET-MAD found on relaxing candidates. It also gave the starting volume.", "run_times": ["search of arrangements with the learned potential PET-MAD (24 atoms): 92 s on 16 vCPUs (AMD EPYC).", "r²SCAN relaxation of the cell (24 atoms): 1,645 s on 16 vCPUs (Intel Xeon).", "r²SCAN relaxation of the cell (24 atoms): 670 s on 60 vCPUs (Intel Xeon).", "r²SCAN bands in the DFT code (24 atoms): 96 s on 60 vCPUs (Intel Xeon)."]}